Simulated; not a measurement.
{"formula": "Y2In3Ga2", "space_group": "Cmmm", "property": "relaxed structure and formation energy", "method": {"name": "r²SCAN", "program": "dft", "known_error": "On alloys and other crystals with few anions or none in our tests, it missed measured formation enthalpies by 0.05 eV per atom and volumes by 1.5% on average. Its competing phases and elements may have used any of our builds. Put on one zero, their energies agreed within 0.13 meV per atom in nine of ten, but about one magnetic run in fifty ended in another state."}, "notes": ["A learned potential took the relaxation's first steps, and DFT finished it. No distortion of lower symmetry was looked for, except any that an order of spins or orbitals brings, so the crystal may be unstable against one.", "The hull is built from a list of measured and predicted phases of these elements, in the same method. Most of those were relaxed by a learned potential and then loosely by DFT, which in a few left the potential's cell as it was.", "In our tests the cohesive energies of 22 transition metals missed by 0.4 eV per atom on average, and a compound carries its elements' errors in proportion.", "The states at the Fermi level are averaged over about 0.1 eV.", "A label such as In1 counts that element's sites, in the structure's order.", "The formation energy is relative to hcp Y (ferromagnetic in r²SCAN, unlike the real metal; the moments lower that metal by about 40 meV per Y atom), tetragonal In and α-Ga.", "Our list of phases has no other structure of this formula, so none was compared."], "values": {"formation_energy_eV_per_atom": -0.541, "energy_above_hull_meV_per_atom": 92, "cohesive_energy_eV_per_atom": 3.56, "band_gap_eV": 0.0, "states_at_fermi_level_per_eV_per_atom": 0.5, "unenhanced_sommerfeld_coefficient_mJ_per_K2_per_mol_of_atoms": 1.17, "density_g_per_cm3": 6.59, "volume_Å3_per_atom": 23.81, "magnetic_order": "none", "dimensions_of_bonding": 3, "is_polar": false, "nearest_neighbours_Å": {"Ga–Ga": 2.46, "In–Ga": 2.69, "In–In": 2.94, "Y–Ga": 3.06}, "neighbours": {"Y": "6 Ga (4 at 3.06 and 2 at 3.12 Å) and 5 In (1 at 3.28 and 4 at 3.45 Å)", "In1": "8 In at 3.28 Å and 2 Y at 3.28 Å", "In2": "1 Ga at 2.69 Å, 5 In (1 at 2.94 and 4 at 3.28 Å) and 4 Y at 3.45 Å", "Ga": "2 Ga at 2.46 Å, 1 In at 2.69 Å and 6 Y (4 at 3.06 and 2 at 3.12 Å)"}, "shortest_distances_of_other_pairs_Å": {"Y–Y": 3.75}, "lowest_mixture_of_other_formulas": [{"formula": "YIn3", "space_group": "Pm-3m", "share_of_atoms": 0.571, "formation_energy_eV_per_atom": -0.528, "structure_is_from": "the Materials Project"}, {"formula": "YGa2", "space_group": "P6/mmm", "share_of_atoms": 0.429, "formation_energy_eV_per_atom": -0.773, "structure_is_from": "the Materials Project"}], "energy_above_that_mixture_meV_per_atom": 92}, "structure": {"cell": {"a": 4.032, "b": 19.451, "c": 4.25}, "sites": [["Y", "4i", 0, 0.1688, 0], ["In", "2a", 0, 0, 0], ["In", "4j", 0, 0.4245, 0.5], ["Ga", "4j", 0, 0.286, 0.5]], "relaxed_in": "r²SCAN", "before_relaxation": {"source": "a calculated one from the Alexandria database", "space_group": "Cmmm", "cell": {"a": 4.09, "b": 19.783, "c": 4.19}, "sites": [["Y", "4i", 0, 0.1692, 0], ["In", "2a", 0, 0, 0], ["In", "4j", 0, 0.4238, 0.5], ["Ga", "4j", 0, 0.2857, 0.5]]}}, "notes_on_the_results": {"notes": ["No lower state came from starting with parallel or opposed spins."]}, "run_times": {"relaxation_and_ground_state": ["The learned potential PET-MAD, first guess at the structure, which DFT may not use (7 atoms): 12 s on 4 vCPUs (AMD EPYC).", "r²SCAN single point, 9 runs (7 atoms): from 7 s (243 k-points, light settings) to 20 s (243 k-points, spin-polarised, light settings) on 4 vCPUs (AMD EPYC), summing to 2.0 min.", "r²SCAN single point, 4 runs (14 atoms, spin-polarised, light settings): from 8 s (100 k-points) to 16 s (135 k-points) on 16 vCPUs (AMD EPYC), summing to 46 s.", "r²SCAN relaxation, 2 runs (7 atoms): 8 s (270 k-points, 6 steps) and 14 s (560 k-points, 5 steps) on 16 vCPUs (AMD EPYC).", "r²SCAN single point with band energies (7 atoms, 320 k-points, bands at 254 k-points): 11 s on 16 vCPUs (Intel Xeon).", "Together these used 30 vCPU-minutes."]}}